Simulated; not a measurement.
{"formula": "ScSb3Te6", "space_group": "R-3m", "property": "Seebeck coefficient against doping and temperature", "of": {"carriers": "holes"}, "method": {"name": "Boltzmann equation at a constant relaxation time, on HSE06's bands with spin–orbit coupling, as our own script fitted them to its levels and r²SCAN's", "program": "The DFT code and BoltzTraP2 26.3.1", "known_error": "In our tests on 16 doped crystals with gaps under 1 eV in r²SCAN, it missed 66 measured coefficients by 20 μV/K in the median, and nine in ten by under 70. Our checks add no k-points between the lines that a note describes, so a value can occasionally be off by several times what they show, above all where many bands cross near an edge, as in a supercell."}, "notes": ["Each mass is that of one parabolic band with as many holes and the same conductivity or Seebeck coefficient. Those are of the holes alone, and count the undoped crystal's own among them.", "The values without an axis are for grains of all orientations side by side.", "While one sign of carrier conducts, the coefficient depends on how the relaxation time changes with energy, and not on its length. The second set of values has scattering in proportion to the density of states, which in doped crystals missed measurements by more, nearly always falling short, and sometimes had the wrong sign.", "The highest power factor is sought among the dopings of 10¹⁷ to 10²¹ per cm³ that give the coefficient the carriers' own sign, and leave the Fermi level within 0.5 eV of the gap.", "Doping only moves the Fermi level in the static crystal's bands, which is crude at 10²¹ per cm³. Phonon drag and polarons are left out, and whether the crystal can be so doped or so heated isn't calculated.", "The remaining notes are on the crystal's structure and ground state.", "Without spin–orbit coupling, a narrow gap in r²SCAN+rVV10 of a compound of Sb, Te, Hg or Tl can be too wide as well as too narrow."], "caution": "Some of these results are doubtful; see the notes after them.", "values": {"net_doping_per_cm3": [1e+18, 1e+19, 1e+20, 1e+21], "seebeck_coefficient_microvolt_per_K": {"300 K": [514, 322, 171, 61], "600 K": [652, 456, 267, 97], "900 K": [192, 492, 314, 128]}, "seebeck_coefficient_with_scattering_by_density_of_states_microvolt_per_K": {"300 K": [420, 226, 61, 12], "600 K": [540, 345, 159, 41], "900 K": [38, 396, 228, 75]}, "seebeck_coefficient_by_axis_microvolt_per_K": {"a": {"300 K": [516, 324, 175, 65], "600 K": [656, 461, 271, 99], "900 K": [124, 490, 316, 128]}, "c": {"300 K": [508, 316, 159, 43], "600 K": [636, 439, 250, 88], "900 K": [601, 498, 305, 127]}}, "conductivity_over_relaxation_time_1e18_per_ohm_m_s": {"300 K": [0.057, 0.56, 4.9, 32], "600 K": [0.038, 0.38, 3.6, 25], "900 K": [0.067, 0.28, 2.7, 21]}, "conductivity_over_relaxation_time_by_axis_1e18_per_ohm_m_s": {"a": {"300 K": [0.064, 0.63, 5.6, 39], "600 K": [0.044, 0.44, 4.2, 31], "900 K": [0.086, 0.34, 3.2, 25]}, "c": {"300 K": [0.042, 0.41, 3.6, 18], "600 K": [0.025, 0.25, 2.3, 14], "900 K": [0.029, 0.18, 1.7, 12]}}, "undoped_seebeck_coefficient_microvolt_per_K": {"600 K": -112, "900 K": -104}, "undoped_seebeck_coefficient_with_scattering_by_density_of_states_microvolt_per_K": {"600 K": -234, "900 K": -213}, "undoped_seebeck_coefficient_by_axis_microvolt_per_K": {"a": {"600 K": -218, "900 K": -173}, "c": {"600 K": 811, "900 K": 554}}, "undoped_conductivity_over_relaxation_time_1e18_per_ohm_m_s": {"600 K": 0.0021, "900 K": 0.065}, "undoped_conductivity_over_relaxation_time_by_axis_1e18_per_ohm_m_s": {"a": {"600 K": 0.0029, "900 K": 0.088}, "c": {"600 K": 0.00066, "900 K": 0.018}}, "undoped_carriers_of_each_sign_per_cm3": {"600 K": 2.4e+16, "900 K": 9.5e+17}, "fermi_level_below_the_valence_band_top_eV": {"300 K": [-0.08, -0.02, 0.06, 0.17], "600 K": [-0.25, -0.13, -0.01, 0.15], "900 K": [-0.42, -0.27, -0.09, 0.12]}, "conductivity_mass_in_electron_masses": {"300 K": [0.5, 0.51, 0.57, 0.88], "600 K": [0.74, 0.74, 0.79, 1.1], "900 K": [1.0, 1.0, 1.1, 1.4]}, "seebeck_mass_in_electron_masses": {"300 K": [1.2, 1.2, 1.6, 2.1], "600 K": [1.7, 1.7, 1.8, 1.7], "900 K": [1.8, 1.8, 1.8, 1.6]}, "highest_power_factor_over_relaxation_time_1e10_W_per_m_K2_s": {"300 K": 20, "600 K": 33, "900 K": 40}, "doping_at_that_power_factor_per_cm3": {"300 K": 4e+20, "600 K": 4e+20, "900 K": 5e+20}, "seebeck_coefficient_at_that_power_factor_microvolt_per_K": {"300 K": 111, "600 K": 170, "900 K": 186}, "gap_of_these_bands_eV": 0.87}, "structure": {"cell": {"a": 8.486, "c": 31.159}, "sites": [["Sc", "6c", 0, 0, 0.3897], ["Sb", "18h", 0.166, 0.834, 0.9348], ["Te", "3a", 0, 0, 0], ["Te", "6c", 0, 0, 0.2133], ["Te", "9e", 0.5, 0, 0], ["Te", "18h", 0.1575, 0.8425, 0.5524]], "relaxed_in": "r²SCAN+rVV10", "starting_structure": "an ordered model of a disordered alloy, made by putting other elements into a structure from the Materials Project or the Crystallography Open Database and relaxing it with the learned potential PET-OMat"}, "ground_state": {"method": "r²SCAN+rVV10", "program": "dft", "energy_above_hull_meV_per_atom": 8, "magnetic_order": "none"}, "notes_on_the_results": {"notes": ["The bands are r²SCAN's, corrected by a fit to HSE06's own levels at 46 k-points. Near the edges the fit misses a point that is left out of it by about 8 meV, on average.", "The bands have a gap of 0.87 eV, against a gap of 0.63 eV in r²SCAN with spin–orbit coupling. HSE06 was made self-consistent on a thin k-mesh, which can widen a narrow gap by about 0.05 eV.", "Within 0.3 eV of their top, the valence bands have maxima at the zone-boundary point k = (0, 0.5, 1) (3 valleys), at Γ (one valley, 0.08 eV lower), at a point near k = (0.22, 0.22, 0.05) (6 valleys, 0.20 eV lower) and at the zone-boundary point k = (0, 0.5, 1) (3 valleys, 0.26 eV lower). Here k is in the reciprocal axes of the conventional cell. Valleys with a barrier of under 15 meV between them count as one. Where two bands cross, the interpolation can make the crossing look like a valley.", "The sums count the calculated bands' states within 1.2 eV of the band edges, with BoltzTraP2's limit on the Fermi function's argument (fd._FD_XMAX) set to 60. For the second set, our script finds the mean squared velocity at each energy in bins of 0.005 meV, on up to eight randomly shifted k-meshes.", "BoltzTraP2 interpolated the bands from 400 k-points that symmetry leaves distinct, and misses further points near the edges by about 2 meV. The crystal's lattice planes lie up to 10.4 Å apart, so each k-point near a band edge was put on a line of 12 across the zone, at right angles to those planes. As a check, the sums were repeated with lines of half as many, and with a Fourier series that is smoother from one line to the next, each time with other random shifts. That changes the given tables of Seebeck coefficients and conductivities by 2% or less, with a coefficient's size taken as at least 86 μV/K and at most 500.", "The undoped crystal's own electrons and holes change the coefficient by 10 μV/K or more up to 10¹⁹ per cm³ at 900 K, and the second set's often at heavier doping and lower temperature too. Those values hang on the gap, and on giving electrons and holes the same relaxation time.", "The undoped values hang on the gap, and the coefficient above all on the assumption that electrons and holes have the same relaxation time. At 600 K they hold only for a perfect crystal, since a real one's defects can outnumber so few carriers. At 300 K so few carriers cross the gap that they aren't given."]}, "run_times": {"this_property": ["r²SCAN single point (20 atoms, 16 k-points): 10 s on 4 vCPUs (AMD EPYC).", "r²SCAN single point (20 atoms, 108 k-points): 12 s on 16 vCPUs (AMD EPYC).", "r²SCAN single point with band energies, 2 runs (20 atoms, 49 k-points): 12 s (bands at 19 k-points) and 15 s (bands at 39 k-points) on 16 vCPUs (AMD EPYC).", "r²SCAN+SOC single point with band energies, 14 runs (20 atoms, 36 k-points): from 21 s (bands at 4 k-points) to 11 min (bands at 44 k-points) on 16 vCPUs, summing to 31 min.", "Gaussian-process model of a hybrid's correction to the bands, 4 runs: 1 to 2 s each on 4 vCPUs (AMD EPYC), summing to 6 s.", "HSE06+SOC single point with band energies, 7 runs (20 atoms, 2×2×2 k-mesh, bands at 6 k-points, light settings): 2.2 to 3.4 min each on 32 vCPUs (AMD EPYC), summing to 20 min.", "BoltzTraP2, band interpolation and Boltzmann transport, 3 runs (20 atoms, 16 bands): from 15 s (339 irreducible k-points) to 19 s (400 irreducible k-points) on 4 vCPUs (AMD EPYC), summing to 53 s.", "BoltzTraP2, band interpolation and search for valleys (20 atoms, 16 bands, 144 irreducible k-points): 3 s on 4 vCPUs (AMD EPYC).", "Together these used 19 vCPU-hours."]}}